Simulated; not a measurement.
{"formula": "Ni2IrCu", "space_group": "P4/mmm", "property": "magnetic ordering temperature, exchange couplings and magnons", "method": {"name": "r²SCAN linear response, with a classical Monte Carlo", "program": "The DFT code and UppASD 6.0.2"}, "notes": ["The spins are turned slightly, with all the electrons free to relax, and the energy is mapped on E = −Σ J e·e over pairs of unit vectors, so a positive J favours parallel spins.", "The Curie–Weiss temperature is much rougher than an ordering temperature, and can have the wrong sign where couplings compete.", "A coupling's neighbours are the number of such pairs that an atom of its first site has, on average.", "The values leave out spin–orbit coupling.", "The remaining notes are on the crystal's structure and ground state.", "r²SCAN can give a metal moments that are too large, or that the real one lacks, and can choose the wrong order."], "caution": "Some of these results are doubtful; see the notes after them.", "values": {"neel_temperature_K": 340, "mean_field_temperature_K": 493, "curie_weiss_temperature_K": 464, "model_keeps_the_order": true, "magnon_bandwidth_meV": 693, "mean_spins_with_what_they_induce_μB": {"Ni": 0.6, "Ir": 0.58}, "chief_couplings": [{"pair": "Ni–Ir", "distance_Å": 2.57, "neighbours": 4, "spins": "parallel", "J_meV": 13.1}, {"pair": "Ni–Ir", "distance_Å": 4.51, "neighbours": 8, "spins": "parallel", "J_meV": 1.5}, {"pair": "Ni–Ni", "distance_Å": 2.62, "neighbours": 4, "spins": "parallel", "J_meV": 10.0}, {"pair": "Ni–Ni", "distance_Å": 3.33, "neighbours": 1, "spins": "opposed", "J_meV": -3.3}, {"pair": "Ni–Ni", "distance_Å": 3.55, "neighbours": 1, "spins": "parallel", "J_meV": 0.25}, {"pair": "Ni–Ni", "distance_Å": 3.71, "neighbours": 4, "spins": "parallel", "J_meV": -2.2}, {"pair": "Ni–Ni", "distance_Å": 4.41, "neighbours": 4, "spins": "parallel", "J_meV": 2.8}, {"pair": "Ir–Ir", "distance_Å": 2.62, "neighbours": 4, "spins": "parallel", "J_meV": 9.3}, {"pair": "Ir–Ir", "distance_Å": 5.24, "neighbours": 4, "spins": "parallel", "J_meV": -4.3}]}, "structure": {"cell": {"a": 2.621, "c": 6.879}, "sites": [["Ni", "2g", 0, 0, 0.2579], ["Ir", "1c", 0.5, 0.5, 0], ["Cu", "1d", 0.5, 0.5, 0.5]], "relaxed_in": "r²SCAN", "starting_structure": "a calculated one from the Alexandria database"}, "ground_state": {"method": "r²SCAN", "program": "dft", "energy_above_hull_meV_per_atom": 61, "magnetic_order": "antiferromagnetic"}, "notes_on_the_results": {"notes": ["In this calculation it is a metal.", "All of one atom's couplings add up to: Ni +104, Ir +158 meV. In such a sum each counts as positive where it favours this order. The model fades them out between 12 and 24 Å, and each sum is of the faded ones, though the chief couplings are given whole. In the model, parallel spins lie 0.33 meV per spin above this order, with the structure held.", "In the model this order is stable against every small turn, so no spiral, canting or other order lies lower. But the DFT code, with all the couplings that its k-mesh gives and none faded out, warned that the order is unstable. So it is doubtful that the order holds, though the model keeps it.", "Moments this small change their size as they turn, which the model leaves out, so the temperatures may be wrong by a factor of two or more. Couplings that oppose this order cancel 32% of those that favour it. The Monte Carlo's figure is sensitive to errors in that share.", "The magnons are from linear spin-wave theory without anisotropy, and a softer mode lies below the long waves, so no speed is given for them. The higher magnons would be broadened by the electrons' spin flips. The model holds these small moments at a fixed size, so its magnons may be far off.", "The response is on a k-mesh of 968 points, with a smearing of 0.1 eV.", "A metal's distant couplings converge slowly. In our test on 142 metals of up to 16 atoms, by the force theorem, a k-mesh 1.5 times as fine, with the couplings faded out by 36 Å, changed the mean-field temperature by a median 1%. It changed those stiffnesses and magnon speeds that we would give as values by a median 3%, and one in ten by over 14%, and it reversed the order's stability against small turns in 9 of the metals."]}, "run_times": {"this_property": ["r²SCAN single point (8 atoms, 144 k-points, spin-polarised, light settings): 11 s on 4 vCPUs (Intel Xeon).", "r²SCAN single point with exchange couplings (8 atoms, 968 k-points, spin-polarised): 25 min on 8 vCPUs (Intel Xeon).", "UppASD, classical Heisenberg Monte Carlo temperature scan with the model's ground state and spin waves (6 spins and 11,108 couplings per cell, supercells of some thousands of spins): 28 min on 4 vCPUs (AMD EPYC).", "Together these used 5.3 vCPU-hours."]}}